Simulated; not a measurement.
{"formula": "Cs3SrMn2Br9", "space_group": "P-3m1", "property": "magnetic ordering temperature, exchange couplings and magnons", "method": {"name": "r²SCAN+U+rVV10 (U = 1.7 eV on Mn) fit to collinear orders' energies, with a classical Monte Carlo", "program": "The DFT code and UppASD 6.0.2", "known_error": "On oxides and fluorides with a U it was mostly too low, and came within a quarter of the measured ordering temperature for 7 of 9 in our first test but only 1 of 11 in a second, where it gave 0.1 to 2 times the measured one, and it was far too high for a ferromagnetic iodide."}, "notes": ["The couplings are from the energies of collinear orders, with the relaxed crystal held. 10 runs were made, in cells of up to 30 atoms. The k-meshes have 9 to 18 points.", "The magnons are from linear spin-wave theory without anisotropy.", "The Curie–Weiss temperature is much rougher than an ordering temperature, and can have the wrong sign where couplings compete.", "A coupling's neighbours are the number of such pairs that an atom of its first site has, on average.", "With the same couplings, quantum spins S would have mean-field and Curie–Weiss temperatures (S + 1)/S times as large as these classical ones.", "With a U the couplings and magnons may still be too strong. Classical spins order too low, which can hide that in the temperature.", "The remaining notes are on the crystal's structure and ground state.", "In our tests on five chlorides and bromides, the gap in r²SCAN with a U was up to 1.5 eV too narrow.", "r²SCAN+U+rVV10 can choose the wrong magnetic order, or give one to a crystal that really has none."], "values": {"neel_temperature_K": 22, "mean_field_temperature_K": 47, "curie_weiss_temperature_K": -55, "model_keeps_the_order": true, "magnon_bandwidth_meV": 4.7, "fastest_magnon_speed_km_per_s": 2.3, "slowest_magnon_speed_km_per_s": 1.2, "mean_spins_with_what_they_induce_μB": {"Mn": 5.0}, "chief_couplings": [{"pair": "Mn–Mn", "distance_Å": 5.42, "neighbours": 3, "spins": "opposed", "J_meV": -4.3}, {"pair": "Mn–Mn", "distance_Å": 7.82, "neighbours": 6, "spins": "parallel", "J_meV": -0.16}, {"pair": "Mn–Mn", "distance_Å": 8.03, "neighbours": 3, "spins": "opposed", "J_meV": -0.1}]}, "structure": {"cell": {"a": 7.819, "c": 9.635}, "sites": [["Cs", "1a", 0, 0, 0], ["Cs", "2d", "1/3", "2/3", 0.3267], ["Sr", "1b", 0, 0, 0.5], ["Mn", "2d", "1/3", "2/3", 0.8448], ["Br", "3e", 0.5, 0, 0], ["Br", "6i", 0.1751, 0.8249, 0.6812]], "relaxed_in": "r²SCAN+U+rVV10 (U = 1.7 eV on Mn)", "starting_structure": "a calculated one from the Alexandria database"}, "ground_state": {"method": "r²SCAN+U+rVV10", "program": "dft", "energy_above_hull_meV_per_atom": 29, "magnetic_order": "antiferromagnetic"}, "notes_on_the_results": {"notes": ["They are fitted to E = −Σ J e·e over pairs of unit vectors, so a positive J favours parallel spins. There are 3 couplings, out to 8.0 Å, which take in those of longer bonds. The fit misses the energies by 0.11 meV per spin, where those energies span 13 meV per spin.", "All of one atom's couplings add up to: Mn +12.3 meV. In such a sum each counts as positive where it favours this order. In the model, parallel spins lie 13 meV per spin above this order, with the structure held.", "In the model this order is stable against every small turn, so no spiral, canting or other order lies lower."]}, "run_times": {"this_property": ["r²SCAN+U+rVV10 single point, 2 runs (15 atoms, 18 k-points, spin-polarised): 21 to 27 s each on 4 vCPUs (Intel Xeon).", "r²SCAN+U+rVV10 single point, 8 runs (30 atoms, spin-polarised): from 9 s to 31 s (both of those: 12 k-points) on 16 vCPUs, summing to 2.5 min.", "UppASD, classical Heisenberg Monte Carlo temperature scan with the model's ground state and spin waves (2 spins and 12 couplings per cell, supercells of some thousands of spins): 34 s on 16 vCPUs (AMD EPYC).", "Together these used 53 vCPU-minutes."]}}